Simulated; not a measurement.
{"formula": "Zr2ON2", "space_group": "C2", "property": "Bader charges", "method": {"name": "r²SCAN, with Bader's analysis of the density", "program": "our DFT code", "known_error": "In our tests on over 100 crystals, our DFT code's and VASP's mean charges of an element differed by 0.01 e in the median, and by about 0.3 e at most, in perchlorates, where our DFT code's match a calculation with all the electrons."}, "notes": ["A Bader charge is not an oxidation state: in a salt it's usually smaller, and in an alloy it also counts how the atoms share the space.", "Our own script averages the atoms' charges, and gives any maximum of the density on a bond between two like atoms of a non-metal or metalloid to those atoms.", "The remaining notes are on the crystal's structure and ground state.", "The gap in r²SCAN is typically 20 to 30% too narrow, by our tests."], "values": {"mean_charges_e": {"Zr": 2.45, "O": -1.4, "N": -1.75}, "mean_basin_volumes_Å3": {"Zr": 10.9, "O": 13.4, "N": 14.6}}, "structure": {"cell": {"a": 9.627, "b": 5.474, "c": 10.334, "beta": 108.71}, "sites": [["Zr", "4c", 0.0571, 0, 0.1624], ["Zr", "4c", 0.0611, 0.4871, 0.6619], ["Zr", "4c", 0.2012, 0.9952, 0.5881], ["Zr", "4c", 0.2087, 0.4946, 0.0866], ["O", "2a", 0, 0.3115, 0], ["O", "2b", 0, 0.8209, 0.5], ["O", "4c", 0.0972, 0.6625, 0.2589], ["N", "4c", 0.1042, 0.1571, 0.7572], ["N", "4c", 0.1472, 0.8565, 0.0024], ["N", "4c", 0.1507, 0.3634, 0.5054], ["N", "4c", 0.2466, 0.2136, 0.2507]], "relaxed_in": "r²SCAN", "starting_structure": "a calculated one from the Materials Project"}, "ground_state": {"method": "r²SCAN", "program": "our DFT code", "energy_above_hull_meV_per_atom": 87, "magnetic_order": "none"}, "notes_on_the_results": {"notes": ["The remaining notes are on the crystal's structure and ground state.", "The crystal lies 87 meV per atom above another structure of this formula, one from the Materials Project in space group P1."]}, "run_times": {"this_property": ["Our DFT code, r²SCAN single point with Bader charges (20 atoms, 192 k-points): 27 s on 16 vCPUs (Intel Xeon)."]}}